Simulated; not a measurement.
{"formula": "Zr6AgBi", "space_group": "Fmmm", "property": "optical response and colour of a metal", "method": {"name": "r²SCAN", "program": "dft", "known_error": "In our tests on 21 metals, its reflectance near 633 nm missed the measured one by 4 percentage points in the median, but by 19 to 28 in copper, TiN and AuAl₂, and in an earlier test by 38 in VN."}, "notes": ["The spectrum is that of independent particles, without local fields or spin–orbit coupling. The free electrons' damping isn't calculated, but taken as 0.1 eV. The transitions between bands are smeared by 0.1 eV, and their lifetimes, which would smooth peaks and dips, are left out.", "A reflectance is a flat surface's at normal incidence, and the colour is that of its mirror reflection in daylight. They and ε are means over polarisations. The film is free-standing and has that mean ε, and the sunlight is AM1.5G. The sphere is far smaller than the wavelength, and a value for a range is a mean over photon energy.", "The lowest plasmon is taken as the first energy at which ε₁ rises through zero with an ε₂ under 2, or under 5 if that zero is sharp. The strongest peak of energy loss can lie far higher. Over 8 eV ε₁ often grazes zero, so the plasmon can be many eV wide, and another zero could have counted. Its energy hasn't been tested against measurement."], "values": {"unscreened_plasma_energy_of_free_electrons_eV": 3.2, "least_unscreened_plasma_energy_over_polarisations_eV": 2.21, "polarisation_of_plasmon_and_onset": "along a", "lowest_plasmon_eV": 16.07, "interband_onset_eV": null, "reflectance_percent": {"450 nm": 53, "550 nm": 51, "633 nm": 55, "650 nm": 54}, "permittivity_at_633_nm": {"ε1": 0.07, "ε2": 22}, "interband_ε2": {"0.5 eV": 66, "0.75 eV": 43, "1 eV": 40, "1.25 eV": 31, "1.5 eV": 26, "2 eV": 21, "3 eV": 16, "5 eV": 9.8}, "colour_CIELAB": {"L*": 77, "a*": 2, "b*": -1, "C*": 3}, "sunlight_absorbed_by_an_opaque_piece_percent": 42, "daylight_through_a_10_nm_film_percent": 24, "width_of_hyperbolic_range_eV": 0.0, "absorption_of_a_small_sphere_in_water_um2_per_um3": {"400 to 700 nm": 14, "700 to 1350 nm": 5.2}, "mean_interband_ε2_from_800_to_2500_nm": 39}, "structure": {"cell": {"a": 6.729, "b": 7.866, "c": 13.608}, "sites": [["Zr", "8i", 0, 0, 0.2487], ["Zr", "16j", 0.25, 0.25, 0.1244], ["Ag", "4a", 0, 0, 0], ["Bi", "4b", 0, 0, 0.5]], "relaxed_in": "r²SCAN", "starting_structure": "a calculated one from the Alexandria database"}, "ground_state": {"method": "r²SCAN", "program": "dft", "energy_above_hull_meV_per_atom": 81, "magnetic_order": "none"}, "notes_on_the_results": {"notes": ["The free electrons' plasma energy is 3.20 eV (4.2 along a, 2.9 along b and 2.2 along c). The plasmon is given for light polarised along a, where the crystal conducts best. That polarisation's ε₁ first rises through zero at 1.17 eV, but with an ε₂ of 28 that is too damped to count as a plasmon. The lowest zero that is sharp, or has little loss, is the plasmon at 16.07 eV.", "For light polarised along a, the ε₂ of the transitions between bands is already over 1 at 0.3 eV, the lowest energy that is looked at, so no onset is given. A clear window, in which it stays under 1 just above the plasmon, is looked for only where the plasmon lies under 5 eV.", "At 633 nm, by axis, ε is −2.5 + 29i along a, 0.59 + 20i along b and 2.1 + 17i along c. Depending on the polarisation, it reflects 61% along a, 53% along b and 49% along c, a contrast of 11 points by the unrounded values.", "The absorption of a small sphere of it in water has no strong, clear peak between 0.5 and 5 eV, but rises to 54 μm² per μm³ by 5 eV. The sphere's plasmon needs ε₁ near −3.5 and a small ε₂.", "From 0.35 eV to 1.78 eV, ε₁ is negative for one polarisation and positive for another, and that is the widest of several such stretches. But to count as hyperbolic it has to be larger in size than ε₂ in both, and no such range is 0.05 eV wide. Within that stretch it comes nearest at 0.76 eV, where ε is −27 + 38i along a, 0.77 + 40i along b and 15 + 58i along c."]}, "run_times": {"this_property": ["r²SCAN single point with independent-particle optics (8 atoms, 400 k-points, 200-point k-mesh for the optics, 136 bands, k·p interpolation between the k-points): 1.7 min on 4 vCPUs (AMD EPYC)."]}}